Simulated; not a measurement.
{"material": "amorphous Si₄₆C₂₅N₁₉H₁₀ at 2.580 g/cm³", "nominal_atomic_percent": {"C": 25.0, "H": 10.0, "N": 19.0, "Si": 46.0}, "how_its_cells_were_made": "Learned potentials (NEPs) cooled 6 melts of about 110 atoms (starting temperature 3700 to 4000 K) at 8.2 to 140 K/ps, at the stated density. Of several coolings of each, the amorphous one of lowest energy was annealed by the learned potential PET-MAD. The amorphous ones were 6 from the NEP fitted to PBEsol. VASP, in r²SCAN+rVV10 without spin, then relaxed each glass's atoms at 0 K. Springs hindered gas molecules from forming while it was hot. The density is an input. So fast a quench leaves far more dangling bonds than a real film has, and the composition may really crystallise or unmix.", "cell": "Number 2 of 6. One cell's values scatter about the glass's.", "atoms_in_the_cell": {"C": 28, "H": 11, "N": 21, "Si": 51}, "structure": {"method": "A learned potential's quench, last relaxed in r²SCAN+rVV10 by our DFT code.", "cubic_cell_side_angstrom": 11.01, "positions_angstrom": {"C": [[10.43, 6.42, 2.36], [7.29, 10.67, 9.01], [5.45, 7.94, 2.14], [7.67, 10.05, 0.92], [1.63, 1.79, 7.46], [9.36, 6.29, 5.41], [5.6, 10.86, 3.04], [2.42, 5.04, 8.96], [4.28, 0.91, 5.81], [5.45, 8.73, 10.2], [7.22, 5.15, 1.82], [2.55, 2.23, 10.29], [2.99, 3.95, 5.84], [1.76, 4.28, 0.86], [4.87, 3.85, 0.33], [10.88, 9.42, 1.71], [3.7, 5.01, 5.4], [7.54, 4.4, 9.56], [4.76, 3.0, 8.41], [3.59, 10.77, 8.71], [0.31, 8.36, 4.7], [8.58, 9.72, 4.11], [6.39, 5.73, 4.3], [2.3, 7.57, 2.67], [6.81, 4.83, 6.88], [3.19, 10.03, 0.95], [9.93, 8.76, 9.83], [5.28, 0.79, 11.0]], "H": [[5.14, 6.95, 6.39], [8.1, 1.47, 10.77], [10.66, 3.71, 2.34], [9.84, 2.09, 2.97], [7.25, 2.79, 0.73], [10.02, 0.5, 4.77], [10.12, 0.09, 8.36], [4.11, 8.66, 4.21], [8.13, 0.99, 2.72], [9.91, 2.03, 7.48], [0.97, 7.31, 0.27]], "N": [[3.58, 1.99, 2.12], [9.79, 5.12, 0.28], [3.07, 7.85, 8.53], [9.62, 5.97, 8.44], [0.79, 6.85, 7.1], [4.23, 5.11, 2.51], [1.0, 2.41, 4.56], [9.54, 8.5, 7.0], [1.12, 5.43, 4.35], [5.87, 2.78, 3.42], [8.18, 7.59, 0.77], [5.16, 6.01, 8.96], [1.02, 1.19, 1.74], [7.42, 7.54, 8.53], [3.63, 6.84, 0.25], [5.51, 9.32, 7.22], [10.9, 3.58, 9.35], [0.06, 4.18, 6.58], [0.99, 9.52, 7.69], [10.93, 0.23, 4.35], [1.0, 10.87, 10.12]], "Si": [[7.15, 0.34, 10.68], [7.89, 5.17, 5.31], [6.51, 9.06, 8.69], [2.21, 8.47, 4.36], [3.51, 5.2, 0.85], [2.69, 6.2, 4.14], [5.41, 5.6, 5.81], [3.61, 8.14, 1.5], [6.47, 9.09, 5.78], [9.49, 4.68, 9.66], [1.26, 1.0, 5.63], [6.88, 5.88, 8.5], [5.43, 9.08, 3.65], [8.8, 6.12, 1.35], [4.32, 7.34, 9.74], [10.42, 9.64, 3.64], [1.21, 3.99, 5.28], [6.72, 3.29, 8.09], [3.48, 2.44, 6.89], [4.33, 10.28, 10.37], [9.26, 9.02, 0.47], [4.42, 0.43, 1.67], [8.56, 8.17, 5.58], [2.0, 6.57, 8.21], [0.2, 8.45, 6.59], [7.68, 0.1, 5.46], [2.92, 10.48, 5.51], [2.17, 2.37, 1.12], [4.14, 4.67, 8.86], [4.44, 2.35, 10.24], [9.15, 7.74, 8.58], [4.68, 3.33, 2.25], [10.76, 6.55, 4.17], [2.1, 0.86, 9.14], [5.73, 1.17, 4.4], [0.09, 2.88, 7.75], [1.22, 10.61, 0.86], [0.19, 1.61, 3.22], [0.05, 4.85, 1.48], [6.65, 8.48, 0.75], [0.67, 7.68, 1.69], [5.8, 6.13, 2.64], [10.9, 10.04, 9.04], [2.74, 9.43, 7.73], [6.77, 4.1, 0.29], [5.03, 0.03, 7.37], [7.2, 0.89, 7.68], [7.09, 4.08, 3.49], [7.54, 10.63, 2.66], [10.43, 5.75, 6.93], [1.53, 3.83, 10.0]]}}, "density": {"method": "It's an input.", "g_per_cm3": 2.58}, "pressure": {"method": "The static pressure at that density, in r²SCAN+rVV10 by our DFT code.", "known_error": "It was within 1.5 GPa of VASP's in 19 films. It depends on the quench, and isn't a prediction of a deposited film's stress.", "gpa": -7.2}, "thermal_conductivity": {"method": "Calculated by the harmonic theory of Allen and Feldman, in r²SCAN+rVV10 without spin, by our plane-wave PAW DFT code. That relaxed the cell's atoms again at its volume, to 0.003 eV/Å, and found its force constants by perturbation theory, at 500 eV and the k-point (¼, ¼, ¼). They were interpolated to 4×4×4 wavevectors, with the long-ranged forces of the Born charges. A mode's diffusivity sums its couplings to the others by the heat flux, and we gave that sum's delta function a Gaussian's standard deviation of 1.6 meV, which is four spacings of the lower half of the modes. The modes have Bose–Einstein statistics, and the structure is frozen at every temperature. Anharmonicity, the long free paths of sound waves, any electrons' heat and a film's interfaces are left out.", "known_error": "It failed its check, and can read far too low. For 17 films of silicon nitride, silicon and carbon at room temperature, it gave a median 0.7 of the measured value, and 0.4 to 1.0 for eight in ten. It told them apart no better than one constant does. Hydrogenated silicon came out at a third of the measured value, and a bulk diamond-like carbon at under a tenth. Three carbon films read 0.8 to 1.5 at room temperature, and 0.4 to 0.9 at 100 K.", "cautions": ["Some of these results are doubtful; see the notes after them."], "at_300_k_w_per_m_k": 1.13, "along_x_y_and_z_at_300_k_w_per_m_k": [1.04, 1.17, 1.17], "by_temperature_w_per_m_k": {"100 K": 0.455, "150 K": 0.711, "200 K": 0.897, "250 K": 1.03, "300 K": 1.13, "400 K": 1.25, "500 K": 1.32, "600 K": 1.37}, "notes_on_the_results": {"cautions": ["In this cell, halving or doubling the Gaussian changes the value at 100 K by 22%."]}}, "dielectric_response": {"method": "Perturbation theory in r²SCAN+rVV10 by our DFT code, on a shifted 2×2×2 mesh, with the ions' part from the harmonic modes at Γ. One soft mode can dominate that part in a cell.", "known_error": "These weren't checked against measurements, and defect levels in a quenched cell's gap can inflate them. In 16 cells the electronic constant was a median 7% above that of a method in VASP, and the static one 11%.", "electronic_dielectric_constant": 6.57, "static_dielectric_constant": 12.2, "mean_born_charges_e": {"C": -2.44, "H": -0.47, "N": -2.82, "Si": 2.6}}, "run_times": ["r²SCAN+rVV10 relaxation, perturbation theory with a field and Allen–Feldman sums in our DFT code (111 atoms): 605 s on 16 vCPUs (AMD EPYC)."]}